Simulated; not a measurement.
{"formula": "Cu3VTe3S", "space_group": "R3m", "property": "second-order optical susceptibility", "method": {"name": "r²SCAN perturbation theory to third order, for the electrons at low frequency with the ions held", "program": "The DFT code, with our own scripts for the figures over directions", "known_error": "In our tests on CdTe, ZnGeP₂, GaAs and ZnO, whose gaps in r²SCAN are under 1.5 eV, the largest entries were 1.2, 1.2, 1.35 and 3.2 times those measured with infrared light (ZnO's by Zu et al., arXiv:2304.14532), and a smaller entry was far rougher."}, "notes": ["The response has local fields but no excitons, and keeps r²SCAN's own gap, which is about 0.6 eV on its k-mesh, though a mesh can miss the band edges.", "d is half of χ⁽²⁾, in Voigt's notation with x along a and z along c. Symmetry, and Kleinman's at low frequency, gives the entries that aren't listed, and all change sign in the inverted crystal.", "A powder's d is Kurtz and Perry's root mean square over orientations, which ignores phase matching. The largest d is a size, without its sign.", "Copper's filled 3d levels lie too high in r²SCAN, which often makes the gap far too narrow, so the electrons' response may be several times too large.", "The values leave out spin–orbit coupling.", "The remaining notes are on the crystal's structure and ground state.", "r²SCAN puts Cu's and Ag's filled d levels too high, so such a compound's gap is typically 0.6 to 1.1 eV too narrow, and can close."], "structure": {"cell": {"a": 8.055, "c": 10.308}, "sites": [["Cu", "9b", 0.1599, 0.8401, 0], ["V", "3a", 0, 0, 0.1677], ["Te", "9b", 0.1727, 0.8273, 0.2496], ["S", "3a", 0, 0, 0.9538]], "relaxed_in": "r²SCAN", "starting_structure": "a calculated one, made by putting other elements into a structure from the Materials Project or the Crystallography Open Database and relaxing it with the learned potential PET-OMat"}, "values": {"powder_d_pm_per_V": 25.2, "largest_d_with_pump_and_harmonic_polarised_alike_pm_per_V": 35.4, "light_polarised_for_that_d": "at θ = 81° from z and φ = −30° from x", "d_pm_per_V": {"d22": 34.0, "d33": 14.1, "d31": 5.61}, "refractive_indices_for_light_polarised": {"across c": 3.128, "along c": 2.977}, "miller_ratio_pm_per_V": 0.041}, "ground_state": {"method": "r²SCAN", "program": "dft", "energy_above_hull_meV_per_atom": 3, "magnetic_order": "none"}, "notes_on_the_results": {"notes": ["Miller's ratio is the powder's d over the cube of the mean linear susceptibility. The run bounds its own numerical error at 0.17 pm/V in an entry of d."]}, "run_times": {"this_property": ["r²SCAN DFPT Raman tensors and χ⁽²⁾ with their ground state (8 atoms, 4×4×4 k-mesh, 6×6×6 k-mesh for the density and further k-points of its own for the field's response): 90 s on 16 vCPUs (AMD EPYC)."]}}